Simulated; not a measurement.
{"molecule": "Pt(MeCp)HMe2", "what": "How hydridodimethyl(methylcyclopentadienyl)platinum ionises, takes up an electron and breaks into ions, in the gas", "formula": "C8H14Pt", "ligands": {"MeCp": "methylcyclopentadienyl", "Me": "methyl"}, "about": "Each species is calculated as one molecule in vacuum, in its lowest form found. Molecules are chosen to fill series, and some have never been made.", "method": {"program": "PySCF 2.15.1, with density fitting. Our own code converges most of its orbitals, by direct minimisation, moves the atoms, and does some of its sums in a faster order.", "structures": "Relaxed in ωB97X-D3(BJ) and def2-TZVP (def2-SVP on C and H past 12 atoms), with core potentials beyond Kr, and with diffuse s and p functions for an anion. Differences of its forces gave the harmonic vibrations. Hirshfeld's charges and spins rest on spherical, spin-restricted Hartree–Fock atoms in their ground configurations, with fractional fillings.", "search": "A neutral's shapes, conformers and spins were searched with the learned potential OrbMol-v2, and then with DFT. Each ion was relaxed in its likely spins, first in def2-SVP, from the neutral's structure, from forms that the potential proposed and, with up to 8 atoms, from stretched and bent ones. It's the lowest form that any start reached, even if its bonds changed. Other isomers weren't searched for, and may lie lower. For Pt(MeCp)HMe2⁻, a low form with other bonds that the search had passed over was then tried in ωB97M-V. Whatever its spin, such a further form is given only if, with the shared terms, it's over 0.05 eV below the first in ωB97M-V, and below it in another functional too.", "energies": "Differences of single points on those structures, with all electrons and scalar relativity (X2C), in x2c-TZVPPall with diffuse s, p and d functions (on H, x2c-TZVPall with a diffuse s). Each electronic state is the lowest found in ωB97X-D3(BJ), and the other methods start from it. Open shells are unrestricted, and so is a singlet where that was found to lower it. The main method is ωB97M-V, whose VV10 term is added after convergence, and B2GP-PLYP is a double hybrid. Each species has the spin that is lowest in ωB97M-V, unless all three other functionals put another lower. PBE0, and r²SCAN more so, tend to spread a hole or an extra electron too widely, which makes such ions too stable. An anion counts only if it holds its electron, in ωB97M-V and at its own structure, since the energy of one that doesn't depends on the basis.", "shared_terms": "Every method's value includes the same spin–orbit shift, from two-component X2C with Boettger's screening, in a split-valence basis, with 30% exact and 70% non-collinear Slater exchange, whose spin part is scaled where a transition metal's spin would otherwise change. In tests that scaling itself lowered a state by up to 0.14 eV (2% of an ionisation energy), and which states had it isn't recorded. The shift can also miss much of a degenerate level's lowering, which matters most in small radicals of heavy metals. Adiabatic values and thresholds are for 0 K, with the same unscaled zero-point energies. Vertical ones have none. An affinity is positive where the anion lies below the neutral.", "neutrals_whose_search_was_refined_in_PBE0-D3(BJ)_in_dft": ["Pt(MeCp)HMe2", "MeCp", "Pt(MeCp)Me2", "CH3"]}, "checks_against_measurements": ["On 24 measured vertical ionisation energies of transition metals' compounds (d⁰ and d¹⁰ halides and oxides, metallocenes and two carbonyls), ωB97M-V is off by a mean of 0.22 eV (2.3%), which passes the limit of 5% that was set beforehand, as do its trends. It had no case like this one, so this counts as unchecked.", "On 23 measured adiabatic ionisation energies of transition metals' compounds (small oxides, carbonyls, Cp compounds and three monofluorides), ωB97M-V is off by a mean of 0.22 eV (2.9%), which passes the limit of 5% that was set beforehand, as do its trends. It had no case like this one, so this counts as unchecked.", "On 36 measured adiabatic electron affinities of transition metals' compounds (mostly oxides and carbonyls, with only two halides), ωB97M-V is off by a mean of 0.20 eV (9.8%), which passes the limit of 12% that was set beforehand, as do its trends. It had no case like this one, so this counts as unchecked.", "On 14 measured vertical detachment energies (two thirds of them of metal halides' closed-shell anions), ωB97M-V is off by a mean of 0.13 eV (2.7%), but that is too few to judge. It gave no value for 1 more. Its mean signed error is -2.0%, and its largest is 0.22 eV. Its differences between related molecules are 17% off, and 5 of the 5 that are clearly not zero have the right sign. The other methods' mean errors are PBE0-D3(BJ) 11.1% on 14, r²SCAN-D4 15.0% on 14, B2GP-PLYP-D3(BJ) 5.4% on 14, CCSD(T) 1.2% on 14.", "On 16 measured thresholds of dissociative ionisation (of halomethanes, three hydrides and three carbonyls), ωB97M-V is off by a mean of 0.25 eV (2.1%), which passes the limit of 3% that was set beforehand, as do its trends. It had no case like this one, so this counts as unchecked.", "Vertical affinities and the other thresholds have no check of their own."], "check_of_the_search": "120 of these molecules, of up to 25 atoms, were drawn at random and calculated again from other starts, with twice the search. Of 63 main-group ones, 59 kept their ionisation energies and adiabatic affinity within 0.05 eV (about 0.5% of an ionisation energy), and in 1 a value changed by over 0.2 eV or only one search found the ion. Of 57 with a transition metal, 54 kept their ionisation energies and adiabatic affinity within 0.05 eV (about 0.5% of an ionisation energy), and in none a value changed by over 0.2 eV or only one search found the ion.", "check_in_a_second_code": "Psi4 1.11 repeated ωB97M-V's single points for 56 small molecules drawn at random, from its own first guess and with no search for the electronic state. Of 99 adiabatic ionisation energies and affinities, 88 agree within 0.02 eV (about 0.2% of an ionisation energy, or 1% of an affinity), and 9 differ by over 0.1 eV. In 8 of those Psi4's total energies are the higher, as they would be if it stopped in a higher state. The median difference is 0.3 meV. ", "doubts": ["Some of these results are doubtful; see the notes after them."], "ionisation": {"vertical_ionisation_energy": {"eV": {"ωB97M-V": 8.08, "PBE0-D3(BJ)": 7.92, "r²SCAN-D4": 7.79, "B2GP-PLYP-D3(BJ)": 8.03}, "agreement": "They agree on its sign, and span 0.29 eV (4% of ωB97M-V's).", "of_which_eV": {"spin–orbit": -0.02}}, "adiabatic_ionisation_energy": {"the_ion_is": "rearranged", "eV": {"ωB97M-V": 7.07, "PBE0-D3(BJ)": 6.99, "r²SCAN-D4": 7.04, "B2GP-PLYP-D3(BJ)": 7.13}, "agreement": "They agree on its sign, and span 0.14 eV (2% of ωB97M-V's).", "of_which_eV": {"zero-point": 0.01, "spin–orbit": -0.04}}, "the_ion's_relaxation_from_the_neutral's_structure_in_ωB97M-V_eV": -1.0, "the_orbital_that_is_emptied_in_ωB97M-V": {"percent_on": {"C 2p": 62, "Pt 5d": 24, "H 1s": 12}, "rms_radius_Å": 2.0, "without_that_electron_it_is_a": "doublet"}, "notes": ["Pt(MeCp)HMe2⁺ has 1 new C–H contact at a bonding distance (1.13 Å).", "A spectrum is unlikely to show the adiabatic value, since that form is so unlike the neutral, and a barrier may lie between them.", "In the search's def2-SVP, the lowest form with the neutral's bonds is a doublet 0.7 eV higher, which may not be a minimum."]}, "attachment": {"adiabatic_electron_affinity": {"the_ion_is": "rearranged", "eV": {"ωB97M-V": 0.11, "PBE0-D3(BJ)": 0.19, "r²SCAN-D4": 0.33, "B2GP-PLYP-D3(BJ)": 0.05}, "agreement": "They leave its sign open, as one is within 0.05 eV of zero, and span 0.28 eV (255% of ωB97M-V's).", "of_which_eV": {"zero-point": 0.17, "spin–orbit": -0.04}}, "anion's_vertical_detachment_energy": {"the_ion_is": "rearranged", "eV": {"ωB97M-V": 2.11, "PBE0-D3(BJ)": 2.02, "r²SCAN-D4": 1.97, "B2GP-PLYP-D3(BJ)": 1.85}, "agreement": "They agree on its sign, and span 0.26 eV (12% of ωB97M-V's).", "of_which_eV": {"spin–orbit": -0.02}}, "the_extra_electron's_orbital_in_the_relaxed_anion_in_ωB97M-V": {"percent_on": {"C 2p": 61, "Pt 5d": 20, "H 1s": 14}, "rms_radius_Å": 2.2, "without_that_electron_it_is_a": "singlet"}, "notes": ["At the neutral's structure, Pt(MeCp)HMe2⁻ isn't bound in these calculations, so no vertical affinity is given.", "Pt(MeCp)HMe2⁻ has 3 stretched or broken Pt–C bonds (2.97, 2.98, 3.34 Å).", "A spectrum is unlikely to show the adiabatic value, since that form is so unlike the neutral, and a barrier may lie between them."]}, "breaking": {"a_threshold_is": "The least energy that an electron has to bring, for two parts at rest in their lowest forms. An ion can appear later than that, since no barrier or rate of breaking is calculated, and attachment happens only at the molecule's resonances, which aren't calculated either. A negative threshold means that the step gives out energy. To break a bond into neutrals or an ion pair, an electron usually has to excite the molecule first, which can take several eV more than the energy given. Only the breaks that are listed were calculated, and another, such as one within a ligand or the loss of H2 or HX, may need less.", "breaks": [{"parts": [{"species": "PtHMe2", "name": "hydridodimethylplatinum", "spins": {"PtHMe2": "doublet", "PtHMe2⁺": "singlet", "PtHMe2⁻": "singlet"}, "in_ωB97M-V_eV": {"adiabatic ionisation energy": 6.94, "adiabatic electron affinity": 2.07}}, {"species": "MeCp", "name": "methylcyclopentadienyl radical", "spins": {"MeCp": "doublet", "MeCp⁺": "triplet", "MeCp⁻": "singlet"}, "in_ωB97M-V_eV": {"adiabatic ionisation energy": 8.0, "adiabatic electron affinity": 1.6}}], "thresholds": [{"bond dissociation energy at 0 K": "Pt(MeCp)HMe2 → PtHMe2 + MeCp", "eV": {"ωB97M-V": 3.36, "PBE0-D3(BJ)": 3.27, "r²SCAN-D4": 3.14, "B2GP-PLYP-D3(BJ)": 3.64}, "agreement": "They agree on its sign, and span 0.50 eV (15% of ωB97M-V's).", "of_which_eV": {"zero-point": -0.27, "spin–orbit": 0.04}}, {"dissociative ionisation": "e⁻ + Pt(MeCp)HMe2 → PtHMe2⁺ + MeCp + 2 e⁻", "eV": {"ωB97M-V": 10.3, "PBE0-D3(BJ)": 10.16, "r²SCAN-D4": 10.04, "B2GP-PLYP-D3(BJ)": 10.42}, "agreement": "They agree on its sign, and span 0.38 eV (4% of ωB97M-V's).", "of_which_eV": {"zero-point": -0.17, "spin–orbit": 0.05}, "dissociation_energy_of_Pt(MeCp)HMe2⁺_into_these_in_ωB97M-V_eV": 3.23}, {"dissociative ionisation": "e⁻ + Pt(MeCp)HMe2 → PtHMe2 + MeCp⁺ + 2 e⁻", "eV": {"ωB97M-V": 11.36, "PBE0-D3(BJ)": 11.18, "r²SCAN-D4": 10.98, "B2GP-PLYP-D3(BJ)": 11.52}, "agreement": "They agree on its sign, and span 0.54 eV (5% of ωB97M-V's).", "of_which_eV": {"zero-point": -0.24, "spin–orbit": 0.04}, "dissociation_energy_of_Pt(MeCp)HMe2⁺_into_these_in_ωB97M-V_eV": 4.3}, {"dissociative attachment": "e⁻ + Pt(MeCp)HMe2 → PtHMe2⁻ + MeCp", "eV": {"ωB97M-V": 1.3, "PBE0-D3(BJ)": 1.33, "r²SCAN-D4": 1.3, "B2GP-PLYP-D3(BJ)": 1.58}, "agreement": "They agree on its sign, and span 0.28 eV (22% of ωB97M-V's).", "of_which_eV": {"zero-point": -0.34, "spin–orbit": 0.08}, "dissociation_energy_of_Pt(MeCp)HMe2⁻_into_these_in_ωB97M-V_eV": 1.4}, {"dissociative attachment": "e⁻ + Pt(MeCp)HMe2 → PtHMe2 + MeCp⁻", "eV": {"ωB97M-V": 1.76, "PBE0-D3(BJ)": 1.73, "r²SCAN-D4": 1.63, "B2GP-PLYP-D3(BJ)": 1.98}, "agreement": "They agree on its sign, and span 0.35 eV (20% of ωB97M-V's).", "of_which_eV": {"zero-point": -0.29, "spin–orbit": 0.04}, "dissociation_energy_of_Pt(MeCp)HMe2⁻_into_these_in_ωB97M-V_eV": 1.87}, {"ion pair": "e⁻ + Pt(MeCp)HMe2 → PtHMe2⁺ + MeCp⁻ + e⁻", "eV": {"ωB97M-V": 8.7, "PBE0-D3(BJ)": 8.62, "r²SCAN-D4": 8.53, "B2GP-PLYP-D3(BJ)": 8.76}, "agreement": "They agree on its sign, and span 0.23 eV (3% of ωB97M-V's).", "of_which_eV": {"zero-point": -0.19, "spin–orbit": 0.05}}]}, {"parts": [{"species": "Pt(MeCp)Me2", "name": "dimethyl(methylcyclopentadienyl)platinum", "spins": {"Pt(MeCp)Me2": "doublet", "Pt(MeCp)Me2⁺": "singlet", "Pt(MeCp)Me2⁻": "singlet"}, "in_ωB97M-V_eV": {"adiabatic ionisation energy": 6.74, "adiabatic electron affinity": 1.58}}, {"species": "H", "name": "hydrogen atom", "spins": {"H": "doublet", "H⁺": "singlet", "H⁻": "singlet"}, "in_ωB97M-V_eV": {"adiabatic ionisation energy": 13.45, "adiabatic electron affinity": 0.76}}], "thresholds": [{"bond dissociation energy at 0 K": "Pt(MeCp)HMe2 → Pt(MeCp)Me2 + H", "eV": {"ωB97M-V": 2.85, "PBE0-D3(BJ)": 2.77, "r²SCAN-D4": 2.82, "B2GP-PLYP-D3(BJ)": 2.87}, "agreement": "They agree on its sign, and span 0.10 eV (4% of ωB97M-V's).", "of_which_eV": {"zero-point": -0.29, "spin–orbit": -0.03}}, {"dissociative ionisation": "e⁻ + Pt(MeCp)HMe2 → Pt(MeCp)Me2⁺ + H + 2 e⁻", "eV": {"ωB97M-V": 9.59, "PBE0-D3(BJ)": 9.41, "r²SCAN-D4": 9.43, "B2GP-PLYP-D3(BJ)": 9.4}, "agreement": "They agree on its sign, and span 0.19 eV (2% of ωB97M-V's).", "of_which_eV": {"zero-point": -0.24, "spin–orbit": -0.05}, "dissociation_energy_of_Pt(MeCp)HMe2⁺_into_these_in_ωB97M-V_eV": 2.52}, {"dissociative ionisation": "e⁻ + Pt(MeCp)HMe2 → Pt(MeCp)Me2 + H⁺ + 2 e⁻", "eV": {"ωB97M-V": 16.3, "PBE0-D3(BJ)": 16.41, "r²SCAN-D4": 16.43, "B2GP-PLYP-D3(BJ)": 16.44}, "agreement": "They agree on its sign, and span 0.14 eV (1% of ωB97M-V's).", "of_which_eV": {"zero-point": -0.29, "spin–orbit": -0.03}, "dissociation_energy_of_Pt(MeCp)HMe2⁺_into_these_in_ωB97M-V_eV": 9.23}, {"dissociative attachment": "e⁻ + Pt(MeCp)HMe2 → Pt(MeCp)Me2⁻ + H", "eV": {"ωB97M-V": 1.27, "PBE0-D3(BJ)": 1.27, "r²SCAN-D4": 1.32, "B2GP-PLYP-D3(BJ)": 1.23}, "agreement": "They agree on its sign, and span 0.09 eV (7% of ωB97M-V's).", "of_which_eV": {"zero-point": -0.37, "spin–orbit": 0.0}, "dissociation_energy_of_Pt(MeCp)HMe2⁻_into_these_in_ωB97M-V_eV": 1.38}, {"dissociative attachment": "e⁻ + Pt(MeCp)HMe2 → Pt(MeCp)Me2 + H⁻", "eV": {"ωB97M-V": 2.09, "PBE0-D3(BJ)": 2.18, "r²SCAN-D4": 2.14, "B2GP-PLYP-D3(BJ)": 2.36}, "agreement": "They agree on its sign, and span 0.27 eV (13% of ωB97M-V's).", "of_which_eV": {"zero-point": -0.29, "spin–orbit": -0.03}, "dissociation_energy_of_Pt(MeCp)HMe2⁻_into_these_in_ωB97M-V_eV": 2.19}, {"ion pair": "e⁻ + Pt(MeCp)HMe2 → Pt(MeCp)Me2⁺ + H⁻ + e⁻", "eV": {"ωB97M-V": 8.82, "PBE0-D3(BJ)": 8.83, "r²SCAN-D4": 8.75, "B2GP-PLYP-D3(BJ)": 8.89}, "agreement": "They agree on its sign, and span 0.14 eV (2% of ωB97M-V's).", "of_which_eV": {"zero-point": -0.24, "spin–orbit": -0.05}}]}, {"parts": [{"species": "Pt(MeCp)HMe", "name": "hydrido(methyl)(methylcyclopentadienyl)platinum", "spins": {"Pt(MeCp)HMe": "doublet", "Pt(MeCp)HMe⁺": "singlet", "Pt(MeCp)HMe⁻": "singlet"}, "in_ωB97M-V_eV": {"adiabatic ionisation energy": 6.9, "adiabatic electron affinity": 1.56}}, {"species": "CH3", "name": "methyl radical", "spins": {"CH3": "doublet", "CH3⁺": "singlet", "CH3⁻": "singlet"}, "in_ωB97M-V_eV": {"adiabatic ionisation energy": 9.74, "adiabatic electron affinity": 0.05}}], "thresholds": [{"bond dissociation energy at 0 K": "Pt(MeCp)HMe2 → Pt(MeCp)HMe + CH3", "eV": {"ωB97M-V": 2.33, "PBE0-D3(BJ)": 2.28, "r²SCAN-D4": 2.15, "B2GP-PLYP-D3(BJ)": 2.4}, "agreement": "They agree on its sign, and span 0.25 eV (11% of ωB97M-V's).", "of_which_eV": {"zero-point": -0.27, "spin–orbit": 0.0}}, {"dissociative ionisation": "e⁻ + Pt(MeCp)HMe2 → Pt(MeCp)HMe⁺ + CH3 + 2 e⁻", "eV": {"ωB97M-V": 9.23, "PBE0-D3(BJ)": 9.11, "r²SCAN-D4": 8.97, "B2GP-PLYP-D3(BJ)": 9.14}, "agreement": "They agree on its sign, and span 0.26 eV (3% of ωB97M-V's).", "of_which_eV": {"zero-point": -0.21, "spin–orbit": -0.02}, "dissociation_energy_of_Pt(MeCp)HMe2⁺_into_these_in_ωB97M-V_eV": 2.16}, {"dissociative ionisation": "e⁻ + Pt(MeCp)HMe2 → Pt(MeCp)HMe + CH3⁺ + 2 e⁻", "eV": {"ωB97M-V": 12.06, "PBE0-D3(BJ)": 12.28, "r²SCAN-D4": 12.3, "B2GP-PLYP-D3(BJ)": 12.18}, "agreement": "They agree on its sign, and span 0.24 eV (2% of ωB97M-V's).", "of_which_eV": {"zero-point": -0.23, "spin–orbit": 0.0}, "dissociation_energy_of_Pt(MeCp)HMe2⁺_into_these_in_ωB97M-V_eV": 4.99}, {"dissociative attachment": "e⁻ + Pt(MeCp)HMe2 → Pt(MeCp)HMe⁻ + CH3", "eV": {"ωB97M-V": 0.77, "PBE0-D3(BJ)": 0.79, "r²SCAN-D4": 0.67, "B2GP-PLYP-D3(BJ)": 0.79}, "agreement": "They agree on its sign, and span 0.12 eV (16% of ωB97M-V's).", "of_which_eV": {"zero-point": -0.32, "spin–orbit": 0.06}, "dissociation_energy_of_Pt(MeCp)HMe2⁻_into_these_in_ωB97M-V_eV": 0.87}, {"dissociative attachment": "e⁻ + Pt(MeCp)HMe2 → Pt(MeCp)HMe + CH3⁻", "eV": {"ωB97M-V": 2.27, "PBE0-D3(BJ)": 2.36, "r²SCAN-D4": 2.28, "B2GP-PLYP-D3(BJ)": 2.45}, "agreement": "They agree on its sign, and span 0.18 eV (8% of ωB97M-V's).", "of_which_eV": {"zero-point": -0.3, "spin–orbit": 0.0}, "dissociation_energy_of_Pt(MeCp)HMe2⁻_into_these_in_ωB97M-V_eV": 2.38}, {"ion pair": "e⁻ + Pt(MeCp)HMe2 → Pt(MeCp)HMe⁺ + CH3⁻ + e⁻", "eV": {"ωB97M-V": 9.17, "PBE0-D3(BJ)": 9.19, "r²SCAN-D4": 9.1, "B2GP-PLYP-D3(BJ)": 9.19}, "agreement": "They agree on its sign, and span 0.09 eV (1% of ωB97M-V's).", "of_which_eV": {"zero-point": -0.24, "spin–orbit": -0.02}}]}], "notes": ["In ωB97M-V the lowest dissociative ionisation here is e⁻ + Pt(MeCp)HMe2 → Pt(MeCp)HMe⁺ + CH3 + 2 e⁻, at 9.23 eV. It's the lowest in the other methods too.", "In ωB97M-V the lowest dissociative attachment here is e⁻ + Pt(MeCp)HMe2 → Pt(MeCp)HMe⁻ + CH3, at 0.77 eV. It's the lowest in the other methods too."]}, "structures": [{"species": "Pt(MeCp)HMe2", "spin": "singlet", "in_ωB97X-D3(BJ)": {"parts": [{"part": "Pt", "count": 1, "Hirshfeld_charge_e": 0.41}, {"part": "MeCp", "count": 1, "distances_Å": {"Pt–C": [2.303, 2.309, 2.311, 2.313, 2.323]}, "Hirshfeld_charge_e": -0.09}, {"part": "H", "count": 1, "distances_Å": {"Pt–H": 1.545}, "Hirshfeld_charge_e": -0.05}, {"part": "Me", "count": 2, "distances_Å": {"Pt–C": 2.055}, "Hirshfeld_charge_e": -0.14}], "angles_degrees": {"C–Pt–C": [86], "C–Pt–H": [82, 83], "C–Pt–MeCp": [128, 130], "H–Pt–MeCp": [132]}, "zero_point_energy_eV": 5.328, "atoms_Å": "Pt 0.000 0.000 0.000; C -2.237 -0.466 0.284; C -1.675 -0.293 1.583; C -2.059 0.761 2.580; C -0.690 -1.314 1.774; C -0.668 -2.131 0.595; C -1.618 -1.615 -0.324; H -3.033 0.139 -0.148; H -1.190 1.083 3.171; H -2.480 1.644 2.078; H -2.820 0.371 3.276; H -0.100 -1.469 2.677; H -0.025 -2.994 0.429; H -1.847 -2.022 -1.308; H 0.120 0.664 -1.390; C 1.998 -0.363 -0.315; H 2.479 -0.575 0.653; H 2.116 -1.239 -0.972; H 2.515 0.489 -0.778; C 0.596 1.855 0.641; H 1.083 1.752 1.624; H 1.303 2.342 -0.045; H -0.290 2.501 0.744"}}, {"species": "Pt(MeCp)HMe2⁺", "spin": "doublet", "⟨S²⟩_in_ωB97M-V": 0.76, "starts_relaxed": {"by the learned potential": 34, "by DFT": 4}, "in_ωB97X-D3(BJ)": {"parts": [{"part": "Pt", "count": 1, "Hirshfeld_charge_e": 0.49, "Hirshfeld_spin": 0.41}, {"part": "MeCp", "count": 1, "distances_Å": {"Pt–C": [2.137, 2.145, 2.342, 2.36, 2.391]}, "Hirshfeld_charge_e": 0.38, "Hirshfeld_spin": 0.52}, {"part": "H", "count": 1, "distances_Å": {"Pt–H": 2.028}, "Hirshfeld_charge_e": 0.07, "Hirshfeld_spin": 0.01}, {"part": "Me", "count": 1, "distances_Å": {"Pt–C": 2.041}, "Hirshfeld_charge_e": -0.06, "Hirshfeld_spin": 0.02}, {"part": "Me", "count": 1, "distances_Å": {"Pt–C": 2.361}, "Hirshfeld_charge_e": 0.12, "Hirshfeld_spin": 0.04}], "angles_degrees": {"C–Pt–C": [88], "C–Pt–H": [28, 88], "C–Pt–MeCp": [131, 141], "H–Pt–MeCp": [133]}, "zero_point_energy_eV": 5.338, "atoms_Å": "Pt 0.000 0.000 0.000; C -2.086 -0.685 -0.948; C -1.925 -1.327 0.317; C -2.860 -1.275 1.480; C -0.653 -2.017 0.274; C -0.102 -1.866 -1.053; C -1.028 -1.066 -1.814; H -2.924 -0.041 -1.219; H -2.316 -1.319 2.435; H -3.482 -0.370 1.456; H -3.534 -2.147 1.441; H -0.239 -2.636 1.070; H 0.801 -2.344 -1.432; H -0.898 -0.756 -2.851; H 0.474 1.848 -0.686; C 1.844 -0.084 0.871; H 1.779 0.338 1.887; H 2.213 -1.116 0.934; H 2.551 0.516 0.276; C 0.080 2.347 0.244; H -0.350 1.717 1.070; H 0.938 2.870 0.683; H -0.718 3.023 -0.083"}}, {"species": "Pt(MeCp)HMe2⁻", "spin": "doublet", "⟨S²⟩_in_ωB97M-V": 0.78, "starts_relaxed": {"by the learned potential": 30, "by DFT": 3}, "in_ωB97X-D3(BJ)": {"parts": [{"part": "Pt", "count": 1, "Hirshfeld_charge_e": 0.21, "Hirshfeld_spin": 0.26}, {"part": "MeCp", "count": 1, "distances_Å": {"Pt–C": [2.206, 2.217, 2.969, 2.981, 3.34]}, "Hirshfeld_charge_e": -0.48, "Hirshfeld_spin": 0.59}, {"part": "H", "count": 1, "distances_Å": {"Pt–H": 1.615}, "Hirshfeld_charge_e": -0.11, "Hirshfeld_spin": 0.07}, {"part": "Me", "count": 1, "distances_Å": {"Pt–C": 2.082}, "Hirshfeld_charge_e": -0.31, "Hirshfeld_spin": 0.0}, {"part": "Me", "count": 1, "distances_Å": {"Pt–C": 2.139}, "Hirshfeld_charge_e": -0.31, "Hirshfeld_spin": 0.09}], "angles_degrees": {"C–Pt–C": [82], "C–Pt–H": [78, 157], "C–Pt–MeCp": [104, 152], "H–Pt–MeCp": [99]}, "zero_point_energy_eV": 5.159, "atoms_Å": "Pt 0.000 0.000 0.000; C -2.123 0.015 0.636; C -2.132 -0.252 2.068; C -2.316 0.786 3.132; C -1.852 -1.618 2.261; C -1.678 -2.231 1.011; C -1.838 -1.220 -0.028; H -2.613 0.880 0.183; H -1.436 1.451 3.183; H -3.190 1.429 2.927; H -2.455 0.323 4.123; H -1.715 -2.098 3.234; H -1.398 -3.272 0.834; H -2.103 -1.454 -1.060; H 0.412 -1.224 -0.969; C 2.038 0.324 -0.274; H 2.457 0.911 0.563; H 2.627 -0.605 -0.361; H 2.206 0.905 -1.201; C 0.101 1.968 0.832; H 0.554 1.921 1.842; H 0.755 2.605 0.210; H -0.878 2.475 0.921"}}], "notes_on_the_results": {"doubts": ["The methods disagree on the spin of MeCp⁺: the singlet is lower in ωB97M-V, by up to 0.04 eV. The relaxed MeCp⁺ is taken as the triplet in every method."]}, "run_times": ["ωB97X-D3(BJ) relaxations of a neutral species, with its vibrations, and its single points in four functionals and with spin–orbit coupling, and its ions at that structure, its Hartree–Fock orbitals and its dipole in small fields, in PySCF, 2 runs (22 to 23 atoms): 837 to 1,607 s each on 16 vCPUs (AMD EPYC, Intel Xeon).", "search over the ions' shapes, conformers and spins, with the learned potential OrbMol-v2, 6 runs (4 to 23 atoms): 24 to 269 s each on 4 vCPUs (AMD EPYC).", "ωB97X-D3(BJ) relaxations of a cation, with its vibrations, and its single points in four functionals and with spin–orbit coupling, in PySCF, 2 runs (22 to 23 atoms): 822 to 1,510 s each on 16 vCPUs (AMD EPYC).", "ωB97X-D3(BJ) relaxations of an anion, with its vibrations, and its single points in four functionals and with spin–orbit coupling, in PySCF, 2 runs (22 to 23 atoms): 1,639 to 2,411 s each on 16 vCPUs (AMD EPYC).", "ωB97X-D3(BJ) relaxations of an anion, with its vibrations, and its single points in four functionals and with spin–orbit coupling, in PySCF, 2 runs (19 to 23 atoms): 1,252 to 1,365 s each on 8 vCPUs (AMD EPYC).", "search over shapes, conformers and spins, with the learned potential OrbMol-v2, 2 runs (10 to 19 atoms): 20 to 73 s each on 4 vCPUs (AMD EPYC).", "ωB97X-D3(BJ) relaxations of a neutral species, with its vibrations, and its single points in four functionals and with spin–orbit coupling, and its ions at that structure, its Hartree–Fock orbitals and its dipole in small fields, in PySCF, 4 runs (1 to 13 atoms): 6 to 672 s each on 4 vCPUs (AMD EPYC).", "ωB97X-D3(BJ) relaxations of a cation, with its vibrations, and its single points in four functionals and with spin–orbit coupling, in PySCF, 4 runs (1 to 13 atoms): 4 to 481 s each on 4 vCPUs (AMD EPYC).", "ωB97X-D3(BJ) relaxations of an anion, with its vibrations, and its single points in four functionals and with spin–orbit coupling, in PySCF, 4 runs (1 to 13 atoms): 4 to 701 s each on 4 vCPUs (AMD EPYC).", "ωB97X-D3(BJ) relaxations of a neutral species, with its vibrations, and its single points in four functionals and with spin–orbit coupling, and its ions at that structure, its Hartree–Fock orbitals and its dipole in small fields, in PySCF (19 atoms): 2,327 s on 8 vCPUs (Intel Xeon).", "ωB97X-D3(BJ) relaxations of a cation, with its vibrations, and its single points in four functionals and with spin–orbit coupling, in PySCF (19 atoms): 1,161 s on 8 vCPUs (AMD EPYC)."]}